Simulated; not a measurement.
{"material": "amorphous SiO₂/largely crystalline HfO₂ with an oxide layer of 75% Al and 25% Ho", "family": "dipole layers between amorphous silica and largely crystalline hafnia", "design": {"dopant": "Al", "codopant": "Ho", "share": 25}, "added_cations_1e14_per_cm2": {"Al": 5.44, "Ho": 1.81}, "method": "Learned potentials made this structure. NEP89 quenched the two films, and PET-MAD relaxed them, and then, with every mass set to 25 u, melted the middle of the stack at 5000 K, held it at 3200 K for 4.5 ps, cooled it to 1400 K in 9 ps and then to 100 K, and relaxed it. r²SCAN in our DFT code at 500 eV (PAW, Γ point, dipole correction) then relaxed it for up to 12 steps, towards 0.12 eV/Å. Atoms tagged 0 stayed where the potentials put them, and those tagged 2 moved as one body. The undoped stacks' and crystalline oxides' values were calculated beforehand in our DFT code, with the same PAW files. A threshold shift is the vacuum step of a blank, which is the same stack with a layer of HfO₂, less this stack's. The learned potential is poor for open 4f shells, so it melted Y in place of Ho, and only the DFT relaxation tells the two apart. There Ho is trivalent, with its 4f electrons held in the core, so their levels are left out of the gap.", "check_against_measurements": "This method missed its check: for six elements, differences between mean shifts were 0.32 V off, where 0.25 was allowed and predicting no change gives 0.44. That supports a large change's direction, and not its size. The other quantities are unchecked. Measured with Al alone, in other stacks: +40 mV for each 10¹⁴/cm² (Suarez-Segovia et al., IEEE Electron Device Letters), and +0.12 V for 0.56 nm of its oxide (Zheng et al., IEEE Transactions on Electron Devices, 2022). No measured shift was compared for Ho.", "limits": "There is no silicon channel, gate metal or fixed charge, and the layer was put at the interface by hand. The potentials have no explicit long-range electrostatics. PET-MAD's energies favour large dipoles more than r²SCAN's do, so it probably exaggerates differences between layers. The slab's free faces can set its gap. The melt's height is fixed by an assumed volume for each oxide, which the added thickness mostly repeats.", "note": "This is one small glass. Its step scatters from glass to glass by 0.6 to 1.2 V, depending on the layer, so only the mean of many is a prediction. A state's shares are as our DFT code divides it among the atoms, and another division would give other shares.", "caution": "Some of these results are doubtful; see the notes after them.", "zero_of_the_shifts": "The blank only adds HfO₂ to HfO₂, which should shift nothing, yet its vacuum step lies 0.26 ± 0.05 V from that of the stack with no layer, for an unknown cause. So the zero of these shifts is unsure by about that much, and those from the blank were mostly more negative than the measured ones.", "threshold_shift_of_all_cells_V": {"mean": 0.084, "standard_error": 0.072, "cells": 127, "mean_from_the_stack_with_no_layer": 0.348}, "r2SCAN": {"vacuum_step_hafnia_less_silica_eV": -2.823, "slab_gap_eV": 3.182, "highest_filled_state_shares": {"Si": 0.02, "O": 0.96, "Hf": 0.0, "Al": 0.02, "Ho": 0.0}, "lowest_empty_state_shares": {"Si": 0.0, "O": 0.4, "Hf": 0.6, "Al": 0.0, "Ho": 0.0}, "threshold_shift_V": 1.419, "largest_force_left_eV_per_angstrom": 0.101, "dopants": {"Al": {"effective_coordination_number": 4.02, "oxygen_bond_angstrom": 1.777, "share_of_its_oxygens_on_Si": 0.33, "share_of_its_oxygens_on_Hf": 0.5}, "Ho": {"effective_coordination_number": 5.47, "oxygen_bond_angstrom": 2.259, "share_of_its_oxygens_on_Si": 0.27, "share_of_its_oxygens_on_Hf": 0.73}}, "Si_O_Si_bridges": 44, "oxygens_on_one_Si": 8, "O_O_bonds": 0}, "structure_from_the_learned_potentials": {"cell_angstrom": [10.5, 10.5, 28.0], "elements": "Si O Si O O Si Si O Si O O O O Si O Si O O O O Si O Si O O Si Si Si O O O O Si O O Si O O O Si O O O Si O Si O O O O O O O Si Si O O O O O O O Si Si Si O Si O O Si O O O Hf O O O Hf Hf O Hf O O O O O O O O O O Hf O O O Hf O O O Hf O O O O O Hf O O O Hf O Hf O Hf Hf O Hf O O O O O Hf Hf O Hf Hf O O O Hf O Hf Hf O O Hf O O O Hf O Hf Hf O O O Al Ho O Al O Al O O Ho O O Al O Al Al O O", "tags": "00001100011011111111101000011110101011010100110101001100111000000000110012211121221212212221111111212211222122122122121112221111221221122122211111111111111111111111", "positions_angstrom": [[4.75, 7.036, 8.363], [2.42, 5.132, 5.617], [0.911, 1.338, 5.882], [9.968, 1.146, 5.113], [8.035, 1.29, 15.41], [7.453, 5.782, 9.009], [4.015, 5.354, 5.994], [6.361, 6.863, 8.573], [9.177, 10.267, 5.546], [10.419, 8.717, 9.362], [5.632, 0.896, 11.746], [8.077, 5.046, 7.715], [1.315, 2.275, 12.673], [3.378, 0.566, 10.159], [6.81, 4.679, 10.008], [0.942, 7.938, 12.238], [2.146, 3.94, 10.414], [0.049, 6.72, 11.621], [4.358, 0.906, 8.915], [4.328, 7.149, 9.911], [1.286, 4.588, 9.183], [4.184, 5.686, 7.603], [3.246, 8.218, 10.425], [8.884, 2.545, 7.827], [4.571, 6.675, 5.206], [6.017, 2.934, 5.969], [1.333, 4.062, 6.21], [7.134, 1.102, 11.21], [2.376, 8.419, 9.07], [7.604, 2.635, 11.489], [1.79, 0.33, 9.822], [9.097, 10.41, 7.186], [0.694, 1.792, 14.094], [2.568, 8.235, 5.226], [3.351, 1.794, 11.207], [8.727, 3.839, 6.854], [0.489, 9.445, 11.682], [6.962, 0.999, 9.548], [7.56, 3.459, 5.765], [9.601, 5.697, 10.819], [10.188, 4.301, 6.217], [5.414, 2.297, 14.146], [1.618, 2.688, 5.376], [0.97, 7.788, 8.578], [1.227, 6.197, 8.81], [0.38, 10.075, 10.174], [4.386, 8.223, 7.302], [10.085, 0.591, 13.909], [6.209, 0.022, 7.221], [9.809, 0.7, 9.632], [0.701, 8.116, 7.044], [10.209, 9.089, 5.025], [10.299, 4.511, 9.89], [2.467, 3.024, 11.752], [6.171, 10.5, 5.591], [0.667, 1.459, 7.481], [8.662, 6.536, 9.785], [3.297, 3.915, 12.79], [6.122, 4.573, 12.564], [5.818, 1.536, 5.13], [7.659, 10.104, 5.016], [1.819, 3.884, 7.732], [4.148, 8.184, 5.68], [5.887, 1.155, 8.331], [1.2, 8.951, 5.74], [4.926, 4.071, 5.577], [9.696, 1.158, 8.072], [5.078, 9.391, 5.09], [8.643, 4.966, 11.895], [7.254, 4.198, 11.506], [1.77, 10.483, 5.751], [5.759, 2.565, 7.54], [4.026, 9.224, 17.078], [4.263, 2.595, 22.56], [0.263, 9.599, 20.972], [5.028, 4.462, 15.182], [1.27, 2.78, 17.383], [5.313, 9.528, 18.814], [6.929, 7.845, 21.457], [1.444, 9.463, 17.255], [4.266, 6.094, 22.559], [3.12, 0.846, 22.982], [9.381, 4.397, 19.145], [5.562, 7.844, 22.93], [1.442, 6.133, 17.422], [0.265, 6.097, 20.972], [5.514, 9.598, 20.973], [10.457, 3.07, 14.745], [0.31, 4.345, 22.926], [8.039, 2.595, 21.168], [8.041, 6.096, 21.166], [2.604, 4.373, 17.734], [6.578, 7.84, 19.245], [9.333, 9.9, 17.149], [6.659, 4.408, 19.276], [5.335, 6.137, 18.925], [1.42, 4.355, 19.35], [5.448, 7.429, 15.03], [8.37, 4.346, 22.98], [10.435, 6.178, 18.832], [5.511, 2.596, 20.973], [3.121, 7.846, 22.981], [1.379, 0.886, 19.128], [1.385, 7.894, 19.344], [0.26, 2.594, 20.969], [9.515, 2.594, 22.556], [3.119, 4.346, 22.984], [3.974, 10.3, 14.267], [5.561, 4.344, 22.929], [9.518, 9.594, 22.56], [6.59, 0.814, 19.232], [9.514, 6.094, 22.557], [0.313, 0.846, 22.929], [7.939, 4.482, 17.649], [1.678, 4.346, 21.456], [2.791, 9.596, 21.17], [2.415, 1.077, 17.286], [5.514, 6.095, 20.972], [6.574, 9.71, 17.108], [9.412, 7.932, 18.807], [4.124, 4.351, 19.06], [8.372, 0.847, 22.984], [4.265, 9.596, 22.558], [6.928, 0.846, 21.458], [8.736, 8.916, 14.87], [10.5, 9.648, 18.835], [5.216, 9.31, 15.371], [9.309, 0.9, 19.112], [2.788, 2.596, 21.171], [2.792, 6.094, 21.17], [5.105, 2.48, 18.832], [5.561, 0.847, 22.931], [1.678, 0.845, 21.454], [2.657, 7.808, 17.773], [4.065, 7.802, 19.188], [8.04, 9.596, 21.176], [1.68, 7.845, 21.455], [4.05, 0.731, 18.744], [8.371, 7.843, 22.983], [0.312, 7.847, 22.928], [6.927, 4.345, 21.455], [9.153, 5.986, 17.183], [7.927, 0.837, 17.529], [10.444, 2.632, 18.916], [3.725, 2.67, 17.193], [3.865, 9.651, 10.814], [8.108, 0.182, 12.112], [6.167, 3.054, 15.536], [8.154, 7.966, 16.822], [2.434, 7.619, 11.662], [5.208, 0.698, 13.374], [3.923, 6.122, 17.158], [4.851, 3.886, 13.452], [6.378, 2.538, 17.246], [6.496, 5.996, 17.18], [0.357, 9.476, 15.144], [7.69, 3.992, 15.564], [9.056, 2.683, 17.307], [5.229, 6.002, 15.914], [6.495, 10.214, 14.157], [8.963, 2.784, 15.472], [8.276, 10.433, 13.893], [1.621, 1.048, 15.314], [0.998, 7.994, 13.829]]}, "structure_after_r2SCAN": {"cell_angstrom": [10.5, 10.5, 28.0], "elements": "Si O Si O O Si Si O Si O O O O Si O Si O O O O Si O Si O O Si Si Si O O O O Si O O Si O O O Si O O O Si O Si O O O O O O O Si Si O O O O O O O Si Si Si O Si O O Si O O O Hf O O O Hf Hf O Hf O O O O O O O O O O Hf O O O Hf O O O Hf O O O O O Hf O O O Hf O Hf O Hf Hf O Hf O O O O O Hf Hf O Hf Hf O O O Hf O Hf Hf O O Hf O O O Hf O Hf Hf O O O Al Ho O Al O Al O O Ho O O Al O Al Al O O", "tags": "00001100011011111111101000011110101011010100110101001100111000000000110012211121221212212221111111212211222122122122121112221111221221122122211111111111111111111111", "positions_angstrom": [[4.75, 7.036, 8.363], [2.42, 5.132, 5.617], [0.911, 1.338, 5.882], [9.968, 1.146, 5.113], [7.527, 1.838, 15.022], [7.468, 5.797, 8.984], [4.015, 5.354, 5.994], [6.361, 6.863, 8.573], [9.177, 10.267, 5.546], [10.454, 8.727, 9.408], [5.588, 1.103, 11.424], [8.077, 5.046, 7.715], [1.013, 2.376, 12.354], [3.413, 0.578, 10.216], [6.837, 4.654, 9.935], [0.911, 7.988, 12.265], [2.198, 3.815, 10.221], [0.013, 6.767, 11.67], [4.371, 0.95, 8.97], [4.31, 7.14, 9.918], [1.266, 4.593, 9.14], [4.184, 5.686, 7.603], [3.242, 8.224, 10.431], [8.884, 2.545, 7.827], [4.571, 6.675, 5.206], [6.017, 2.934, 5.969], [1.333, 4.062, 6.21], [7.133, 1.195, 11.039], [2.375, 8.43, 9.08], [7.642, 2.678, 11.512], [1.82, 0.355, 9.89], [9.097, 10.41, 7.186], [0.376, 2.077, 13.806], [2.568, 8.235, 5.226], [3.304, 1.745, 11.416], [8.727, 3.839, 6.854], [0.443, 9.509, 11.737], [7.081, 1.08, 9.409], [7.56, 3.459, 5.765], [9.581, 5.735, 10.851], [10.188, 4.301, 6.217], [5.013, 2.53, 13.858], [1.618, 2.688, 5.376], [0.97, 7.788, 8.578], [1.22, 6.201, 8.802], [0.39, 10.106, 10.195], [4.386, 8.223, 7.302], [9.67, 0.965, 13.737], [6.209, 0.022, 7.221], [9.836, 0.724, 9.638], [0.701, 8.116, 7.044], [10.209, 9.089, 5.025], [10.34, 4.547, 9.978], [2.314, 3.048, 11.638], [6.171, 10.5, 5.591], [0.667, 1.459, 7.481], [8.67, 6.548, 9.779], [2.972, 4.083, 12.66], [5.974, 4.609, 12.372], [5.818, 1.536, 5.13], [7.659, 10.104, 5.016], [1.819, 3.884, 7.732], [4.148, 8.184, 5.68], [5.887, 1.155, 8.331], [1.2, 8.951, 5.74], [4.926, 4.071, 5.577], [9.696, 1.158, 8.072], [5.078, 9.391, 5.09], [8.57, 5.03, 11.904], [7.217, 4.233, 11.448], [1.77, 10.483, 5.751], [5.759, 2.565, 7.54], [3.585, 9.766, 16.65], [3.865, 3.048, 22.114], [-0.136, 10.051, 20.526], [4.827, 4.755, 14.864], [0.954, 3.172, 16.964], [4.918, 9.984, 18.371], [6.53, 8.297, 21.011], [1.028, 9.857, 16.847], [3.867, 6.546, 22.113], [2.721, 1.298, 22.536], [9.009, 4.816, 18.699], [5.164, 8.296, 22.483], [1.084, 6.546, 16.985], [-0.134, 6.55, 20.525], [5.115, 10.05, 20.527], [10.228, 3.432, 14.377], [-0.088, 4.797, 22.48], [7.64, 3.047, 20.722], [7.643, 6.548, 20.72], [2.253, 4.79, 17.283], [6.211, 8.285, 18.805], [8.93, 10.354, 16.75], [6.277, 4.845, 18.839], [4.964, 6.578, 18.468], [1.044, 4.798, 18.9], [5.082, 7.789, 14.617], [7.971, 4.798, 22.533], [10.077, 6.595, 18.378], [5.112, 3.049, 20.527], [2.723, 8.298, 22.535], [1.015, 1.294, 18.719], [1.024, 8.315, 18.902], [-0.139, 3.046, 20.523], [9.116, 3.046, 22.11], [2.72, 4.798, 22.538], [3.59, 10.549, 13.767], [5.162, 4.797, 22.483], [9.119, 10.047, 22.114], [6.225, 1.259, 18.824], [9.116, 6.546, 22.111], [-0.086, 1.299, 22.482], [7.588, 4.906, 17.194], [1.28, 4.798, 21.01], [2.393, 10.049, 20.723], [2.114, 1.451, 16.914], [5.115, 6.547, 20.526], [6.182, 10.148, 16.712], [9.046, 8.365, 18.386], [3.737, 4.811, 18.634], [7.973, 1.3, 22.538], [3.867, 10.048, 22.112], [6.53, 1.298, 21.012], [8.43, 9.202, 14.575], [10.111, 10.089, 18.403], [4.806, 9.664, 14.939], [8.94, 1.352, 18.725], [2.39, 3.049, 20.725], [2.394, 6.547, 20.723], [4.753, 2.96, 18.396], [5.163, 1.299, 22.485], [1.279, 1.297, 21.008], [2.273, 8.23, 17.304], [3.693, 8.244, 18.702], [7.642, 10.048, 20.73], [1.281, 8.298, 21.009], [3.7, 1.186, 18.384], [7.972, 8.295, 22.537], [-0.086, 8.299, 22.482], [6.529, 4.798, 21.009], [8.794, 6.433, 16.767], [7.549, 1.287, 17.159], [10.102, 3.066, 18.464], [3.389, 3.076, 16.8], [3.896, 9.646, 10.833], [7.989, 0.142, 11.874], [6.049, 3.257, 15.079], [7.748, 8.386, 16.514], [2.401, 7.67, 11.682], [4.797, 1.03, 12.922], [3.578, 6.533, 16.7], [4.569, 4.145, 13.206], [6.082, 2.995, 16.873], [6.161, 6.443, 16.763], [0.028, 9.773, 14.788], [7.447, 4.417, 15.146], [8.756, 3.08, 16.874], [4.909, 6.348, 15.48], [6.14, 10.571, 13.834], [8.696, 3.192, 15.044], [7.92, 10.656, 13.619], [1.324, 1.34, 14.973], [0.918, 8.114, 13.864]]}, "notes_on_the_results": {"known_limit": "Where our DFT code holds a lanthanide's 4f shell in the core, it uses pslibrary's PAW files with an added f projector. That projector was set by agreement with VASP, so a repeat in VASP isn't wholly independent. "}, "run_times": ["melt and quench of 2 cells with the learned potential PET-MAD, 64 runs (164 atoms): 3,241 to 6,886 s each on 4 vCPUs (AMD EPYC, Intel Xeon).", "r²SCAN relaxation in our DFT code, 128 runs (164 atoms): 120 to 968 s each on 16 vCPUs (AMD EPYC, Intel Xeon).", "HSE06 single point in our DFT code, 4 runs (164 atoms): 566 to 756 s each on 16 vCPUs (AMD EPYC, Intel Xeon)."]}